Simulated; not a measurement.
{"fragment": "H2", "formula": "H2", "covered_by": "N(CH3)2*, 4 in the cell, or 3.6 a nm²", "face": "Mo(321)", "about": "Part of a network of reactions for the thermal atomic layer deposition of Mo on itself. The slab was cut from the crystal at rev-vdW-DF2's lattice (a = 3.149 Å), and is 8.2 Å thick, with its lowest 45% of atoms held. It has narrow (110) terraces, between close-packed steps. In rev-vdW-DF2's tests of this slab with Cl, CO and an adatom, a finer k-mesh than the energies' moved an energy of adsorption by up to 0.02 eV (0.9%), a wider cell (where the site was the same) by 0.010 eV (0.5%), and more held layers by 0.007 eV (0.4%), where the percentages are of those energies' mean size.", "method": "Plane-wave PAW DFT in our DFT code. rev-vdW-DF2 made the structures and vibrations, from starts that learned potentials proposed, and r²SCAN+rVV10, optB88-vdW and RPBE are single points on those structures. optB88-vdW is close kin to rev-vdW-DF2, so their agreement shows little. RPBE has no dispersion, so it binds large fragments too weakly, to the slab and to each other. A star marks what is adsorbed. Energies are electronic, with no zero-point energy unless they say so. PET-MAD ran with D3 dispersion. The slab is Mo66, with its lowest 30 atoms held, in a cell of 1.11 nm² by 27.5 Å, with a dipole correction. Its k-mesh is 2×2 shifted for structures and 3×3 for energies, which are extrapolated from a Gaussian smearing of 0.2 eV. Each energy had a search for lower electronic states. rev-vdW-DF2's also tested for a magnet, and the other methods have spin only where it found one. In a bond or a structure the slab's atoms are marked (s) and the layer's (l), and z is from the slab's highest atom under the layer alone. Atoms count as bonded within 1.22 times the sum of their covalent radii plus 0.1 Å, and hollows of different stacking aren't told apart. Wavenumbers are with the slab held still, so by the reduced mass the stretch of a bond to one of its atoms is too low, by up to about half where that atom is much the lighter. The layer is held still too, so the stretch of a heavy atom's bond to one of its light atoms can be several times too low. The layer's copies are spectators, and whatever the equation names is added to them. Every structure has that same count, which stay whole on the slab but are arranged anew, and its energy is taken against the layer alone, as its own search arranged it, which needn't be the lowest way. What is added can squeeze the spectators into the rest of a small cell, which can cost more than on a wide face at this coverage. Only a metal atom that is added, bare or in a complex, may bond to spectators, and not if one of its ligands is their like. Any other bond to one counts as another species, and so as another step. Whether such a layer would form, or last at a process's temperature, isn't tested here.", "the_layer_alone_in_rev-vdW-DF2": {"copies_by_their_bonds": {"N to 2 Mo": 4}}, "known_errors": ["Against 9 binding energies of H, O and small molecules on Ru, Rh and Ir, derived from measurements, the mean absolute error was 0.33 eV (29% of the mean size) in rev-vdW-DF2, 0.49 (43%) in r²SCAN+rVV10, 0.33 (29%) in optB88-vdW and 0.29 (25%) in RPBE. In rev-vdW-DF2, all of them were too strong. RPBE's error is mostly that of NH₃ and two alkanes, which it binds too weakly or not at all. In rev-vdW-DF2, 7 differences between them of over 0.2 eV (0.61 on average) were 25% off, and 100% had the right sign. So rev-vdW-DF2 missed our pass mark (0.2 eV and 25%, with differences under 50% off and 85% right in sign). Trends between faces are barely tested. No measured case had a halogen, a precursor or a large ligand, or was on Mo or a compound.", "That check is of clean faces. Among spectators only two values were checked, water's binding among O on Ru and CO's barrier to burning among O on Rh (with 0.44 of a layer, against the measured 0.5), and the mean absolute error was 0.18 eV (20% of the mean size) in rev-vdW-DF2, 0.33 (37%) in r²SCAN+rVV10, 0.18 (21%) in optB88-vdW and 0.27 (30%) in RPBE. These are too few for a pass.", "A lower arrangement may exist. A fragment that is no step's reactant has seldom had such a start.", "Of 161 random states and tops on covered faces, a search twice as long from another seed found one lower by over 0.1 eV for 29 (18%), by 1.12 eV at most, and only a higher one for 25. It found one for 1 of the 2 that had none.", "In 14 random cases with no spin in the narrower cells, VASP's r²SCAN+rVV10 gave the saddles' heights over their two ends within 0.008 eV of this program's on average (1.0% of their mean size), and 0.04 eV at worst."], "search": "The learned potential PET-MAD relaxed 56 starts, and then 32 changes to the lowest. The starts brought the free molecule down onto the layer or into a hole in it, or took its poses from the clean face, so a lower form may lie behind a barrier. Some were set aside, as it broke up (6 starts). Another learned potential relaxed the lowest again. DFT relaxed 6 of the proposed structures.", "reaction": "H2(g) → H2*", "its_energy_eV": {"covered": {"rev-vdW-DF2": -0.33, "r²SCAN+rVV10": -0.43, "optB88-vdW": -0.28, "RPBE": -0.04, "range": "0.39 eV, 144% of their mean size (0.15 eV without RPBE)", "signs": "agree"}, "clean": {"rev-vdW-DF2": -0.44, "r²SCAN+rVV10": -0.57, "optB88-vdW": -0.41, "RPBE": -0.27}}, "rise_from_the_clean_face_eV": {"rev-vdW-DF2": 0.12, "r²SCAN+rVV10": 0.14, "optB88-vdW": 0.13, "RPBE": 0.23, "range": "0.11 eV, 71% of their mean size (0.02 eV without RPBE)", "signs": "agree"}, "entrance": "PET-MAD pressed the molecule through the layer onto the slab and lifted it off in several ways, and DFT relaxed only the highest point of the lowest one or two, with the height of its centre held and springs that keep its bonds from stretching far, which can raise it. A point whose layer then moved by over 0.8 Å is passed over, so the easiest way in may be lower. It lay 6.1 Å from the slab, and at -0.04 eV against the free molecule in rev-vdW-DF2. So no clear barrier over the gas was seen, but the potential may hide one further in. The layer moved by up to 0.3 Å in that relaxation, so a point further in may lie higher.", "in_rev-vdW-DF2": {"bonded": "H to 1 Mo (×2)", "bonded_on_the_clean_face": "H to 1 Mo (×2)", "bonds_to_the_slab_Å": {"H1–Mo(s)": [1.89], "H2–Mo(s)": [1.9]}, "own_bonds_Å": {"H1–H2": 0.89}, "bader_charge_e": -0.2, "bader_charges_e": {"H1": -0.12, "H2": -0.08}, "work_function_eV": {"the_layer_alone": 3.26, "with_it": 3.22}, "wavenumbers_cm-1": "241 294 346 861 1538 2354", "to_the_nearest_spectators_Å": ["H1–H(l) 2.28", "H1–H(l) 2.56", "H2–H(l) 3.24"], "structure_Å": "H1 0.00 0.00 0.86; H2 0.18 -0.83 0.60; Mo(s) 0.36 0.22 -0.97; H(l) -2.09 -0.51 1.62; H(l) -0.78 2.09 2.12; H(l) 2.98 -1.53 2.07"}, "doubts": ["Some of these results are doubtful; see the notes after them."], "notes_on_the_results": {"doubts": ["In rev-vdW-DF2 1 of 6 starts of H2* didn't stay as they were. The lowest of those became 2 H*, 1.09 eV below the given state, which may be short-lived.", "On PET-MAD 6 of 56 starts of H2* broke up, so it may split where it reaches the slab, as most of those starts put it in a ready hole in the layer. Its state is only the lowest that stayed whole.", "On PET-MAD 8 of 40 starts of H2* on the clean face broke up, so it may split as it lands. Its state is only the lowest that stayed whole."]}, "run_times": ["a search for a fragment's layers with the learned potential PET-MAD (156 atoms): 4,475 s on 16 vCPUs (AMD EPYC).", "anneals by molecular dynamics, and relaxations with a learned potential, and not DFT (102 atoms): 119 s on one shared H100.", "relaxations with a learned potential, and not DFT, 2 runs (102 to 104 atoms): 2 s each on one shared H100.", "rev-vdW-DF2 relaxation of a slab in our DFT code, 10 runs (102 to 104 atoms): 130 to 436 s each on 16 vCPUs (AMD EPYC, Intel Xeon).", "rev-vdW-DF2 single point on a slab in our DFT code, with a search for lower electronic states, 5 runs (102 to 104 atoms): 36 to 774 s each on 16 vCPUs (AMD EPYC, Intel Xeon).", "a search for a fragment's poses with the learned potential PET-MAD (68 atoms): 191 s on 16 vCPUs (AMD EPYC).", "a search for a fragment's poses among spectators with the learned potential PET-MAD (104 atoms): 968 s on 16 vCPUs (Intel Xeon).", "r²SCAN+rVV10 single point on a slab in our DFT code, with a search for lower electronic states, 3 runs (102 to 104 atoms): 191 to 414 s each on 16 vCPUs (AMD EPYC, Intel Xeon).", "optB88-vdW single point on a slab in our DFT code, with a search for lower electronic states, 3 runs (102 to 104 atoms): 73 to 129 s each on 16 vCPUs (AMD EPYC, Intel Xeon).", "RPBE single point on a slab in our DFT code, with a search for lower electronic states, 3 runs (102 to 104 atoms): 48 to 84 s each on 16 vCPUs (AMD EPYC, Intel Xeon).", "rev-vdW-DF2 force constants of an adsorbate by finite differences in our DFT code (104 atoms): 186 s on 16 vCPUs (AMD EPYC).", "rev-vdW-DF2 relaxation with a molecule's height held in our DFT code, with the learned potential PET-MAD choosing the steps, 2 runs (104 atoms): 74 to 95 s each on 16 vCPUs (AMD EPYC)."]}